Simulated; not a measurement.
{"formula": "CrSbTe4", "space_group": "C2/m", "property": "magnetic ground state among collinear orders", "method": {"name": "r²SCAN+rVV10", "program": "dft", "known_error": "On metals of V to Ni other than oxides and halides in our tests, it told rightly whether a magnet has a net moment or is an antiferromagnet in 82 of 96, made strong magnets' net moments 14% too large on average, and gave moments to 13 of 22 that have no magnetic order. Its competing phases and elements may have used any of our builds. Put on one zero, their energies agreed within 0.13 meV per atom in nine of ten, but about one magnetic run in fifty ended in another state."}, "notes": ["The moments are spins alone, and a site's is that within a sphere whose radius is about 0.4 of its atom's shortest bond.", "A label such as Te1 counts that element's sites, in the structure's order.", "The values with spin–orbit coupling rest on a further run, with no atom moved and the spins started along c. All the others leave it out.", "Plain r²SCAN's moments in the antiferromagnetic metals that we tested were about right where the measured ones are large, but 1 to 2 μB too high where those are about 2 μB or less. Plain r²SCAN also gives moments, small or large, to many metals that have no magnetic order."], "caution": "Some of these results are doubtful; see the notes after them.", "values": {"magnetic_order": "antiferromagnetic", "kind_of_order_is_decided_in_this_method": true, "net_moment_μB_per_formula_unit": 0.0, "site_moments_μB": {"Cr": [3.07, -3.07], "Te1": [0.07, -0.07], "Te2": [0.18, -0.18]}, "with_spin_orbit": {"sizes_of_spin_moments_μB": {"Cr": 3.08, "Te": {"from": 0.07, "to": 0.18}}}, "without_it_on_the_same_k_points": {"sizes_of_spin_moments_μB": {"Cr": 3.08, "Te": {"from": 0.07, "to": 0.18}}}, "list_of_orders": [{"order": "the ground state's order (spins opposed in none of the Cr–Cr pairs at 4.03 Å, none at 7.19 Å and all at 7.21 Å)", "energy_meV_per_magnetic_atom": -11.9}, {"order": "parallel spins", "energy_meV_per_magnetic_atom": 0}, {"order": "spins opposed in none of the Cr–Cr pairs at 4.03 Å, all at 7.19 Å and none at 7.21 Å", "energy_meV_per_magnetic_atom": 51}, {"order": "spins opposed in none of the Cr–Cr pairs at 4.03 Å, all at 7.19 Å and all at 7.21 Å", "energy_meV_per_magnetic_atom": 52}, {"order": "spins opposed in all of the Cr–Cr pairs at 4.03 Å, all at 7.19 Å and half at 7.21 Å", "energy_meV_per_magnetic_atom": 96}]}, "structure": {"cell": {"a": 13.633, "b": 4.036, "c": 7.264, "beta": 119.93}, "sites": [["Cr", "2a", 0, 0, 0], ["Sb", "2d", 0, 0.5, 0.5], ["Te", "4i", 0.1409, 0, 0.8303], ["Te", "4i", 0.3727, 0, 0.7314]], "relaxed_in": "r²SCAN+rVV10", "starting_structure": "a calculated one from the Alexandria database"}, "ground_state": {"method": "r²SCAN+rVV10", "program": "dft", "energy_above_hull_meV_per_atom": 41}, "notes_on_the_results": {"notes": ["By their coarse meshes of k-points, the list's energies can be several meV off.", "Spins are parallel out to 4.04 Å, and opposed in all of the Cr–Cr pairs at 7.11 Å and in none at 7.26 Å. The spins form alternating (100) layers, 5.9 Å apart.", "This is the lowest state found from seven collinear starts. The list's distances and energies, per Cr, are from rougher runs with fewer k-points, on the structure relaxed from parallel spins. With the two compared states relaxed and with the full k-points, this state lies 21 meV per Cr below parallel spins. The list leaves out further states, from +125 up."]}}